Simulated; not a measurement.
{"formula": "Ca3SiN", "space_group": "Pm-3m", "property": "relaxed structure and formation energy", "method": {"name": "r²SCAN", "program": "dft", "known_error": "On compounds other than oxides and halides in our tests, it missed measured formation enthalpies by 0.06 eV per atom and volumes by 1.6% on average. Its competing phases and elements may have used any of our builds. Put on one zero, their energies agreed within 0.13 meV per atom in nine of ten, but about one magnetic run in fifty ended in another state."}, "notes": ["A learned potential took the relaxation's first steps, and DFT finished it. No distortion of lower symmetry was looked for, except any that an order of spins or orbitals brings, so the crystal may be unstable against one.", "The hull is built from a list of measured and predicted phases of these elements, in the same method. Most of those were relaxed by a learned potential and then loosely by DFT, which in a few left the potential's cell as it was.", "The states at the Fermi level are averaged over about 0.1 eV.", "The formation energy is relative to fcc Ca, diamond Si and N₂ molecules.", "Our list of phases has no other structure of this formula, so none was compared."], "caution": "Some of these results are doubtful; see the notes after them.", "values": {"formation_energy_eV_per_atom": -0.753, "energy_above_hull_meV_per_atom": 78, "cohesive_energy_eV_per_atom": 3.89, "band_gap_eV": 0.0, "states_at_fermi_level_per_eV_per_atom": 0.58, "unenhanced_sommerfeld_coefficient_mJ_per_K2_per_mol_of_atoms": 1.37, "density_g_per_cm3": 2.46, "volume_Å3_per_atom": 21.92, "magnetic_order": "ferromagnetic", "kind_of_order_is_decided_in_this_method": true, "net_moment_μB_per_formula_unit": 0.59, "dimensions_of_bonding": 3, "is_polar": false, "nearest_neighbours_Å": {"Ca–N": 2.39, "Ca–Si": 3.38}, "neighbours": {"Ca": "2 N at 2.39 Å (180° apart), 8 Ca at 3.38 Å and 4 Si at 3.38 Å", "Si": "12 Ca at 3.38 Å [cuboctahedron]", "N": "6 Ca at 2.39 Å [NCa₆ octahedron]"}, "lowest_mixture_of_other_formulas": [{"formula": "Ca2Si", "space_group": "Pnma", "share_of_atoms": 0.491, "formation_energy_eV_per_atom": -0.544, "structure_is_from": "the Materials Project"}, {"formula": "Ca2N", "space_group": "R-3m", "share_of_atoms": 0.273, "formation_energy_eV_per_atom": -0.897, "structure_is_from": "the Materials Project"}, {"formula": "Ca5Si2N6", "space_group": "C2/c", "share_of_atoms": 0.236, "formation_energy_eV_per_atom": -1.348, "structure_is_from": "the Materials Project"}], "energy_above_that_mixture_meV_per_atom": 78}, "structure": {"cell": {"a": 4.786}, "sites": [["Ca", "3c", 0, 0.5, 0.5], ["Si", "1a", 0, 0, 0], ["N", "1b", 0.5, 0.5, 0.5]], "relaxed_in": "r²SCAN", "before_relaxation": {"source": "a calculated one from the Alexandria database", "space_group": "Pm-3m", "cell": {"a": 4.806}, "sites": [["Ca", "3c", 0, 0.5, 0.5], ["Si", "1a", 0, 0, 0], ["N", "1b", 0.5, 0.5, 0.5]]}}, "notes_on_the_results": {"notes": ["The relaxed crystal is itself among the listed phases, one built by analogy with a form of Ca₃GeN.", "DFT often gives a metal weak moments that the real one lacks, so this one's may not be real."]}, "run_times": {"relaxation_and_ground_state": ["The learned potential PET-MAD, first guess at the structure, which DFT may not use (5 atoms): 16 s on 4 vCPUs (AMD EPYC).", "r²SCAN single point, 7 runs: from 4 s (5 atoms, 5×5×5 k-mesh, spin-polarised) to 9 s (10 atoms, 250 k-points, spin-polarised, light settings) on 4 vCPUs (AMD EPYC), summing to 44 s.", "r²SCAN relaxation (5 atoms, 500 k-points, spin-polarised, 4 steps): 10 s on 4 vCPUs (AMD EPYC).", "r²SCAN relaxation, 2 runs (spin-polarised, 4 steps): 9 s (5 atoms, 864 k-points) and 14 s (10 atoms, 432 k-points) on 16 vCPUs (AMD EPYC).", "r²SCAN single point with band energies (5 atoms, 864 k-points, bands at 85 k-points, spin-polarised): 16 s on 4 vCPUs (AMD EPYC).", "Together these used 12 vCPU-minutes."]}}